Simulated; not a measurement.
{"formula": "BaYbCdP2", "space_group": "Cmc2_1", "property": "optical response and colour of a metal", "method": {"name": "r²SCAN+rVV10", "program": "dft", "known_error": "In our tests on 21 metals, its reflectance near 633 nm missed the measured one by 4 percentage points in the median, but by 19 to 28 in copper, TiN and AuAl₂, and in an earlier test by 38 in VN."}, "notes": ["The spectrum is that of independent particles, without local fields or spin–orbit coupling. The free electrons' damping isn't calculated, but taken as 0.1 eV. The transitions between bands are smeared by 0.1 eV, and their lifetimes, which would smooth peaks and dips, are left out.", "A reflectance is a flat surface's at normal incidence, and the colour is that of its mirror reflection in daylight. They and ε are means over polarisations. The film is free-standing and has that mean ε, and the sunlight is AM1.5G. The sphere is far smaller than the wavelength, and a value for a range is a mean over photon energy.", "Correlation, which makes the electrons of a narrow f band heavier, is left out, so the real plasma energies are probably lower. r²SCAN+rVV10 misplaces the f levels of Yb, so the transitions from or to them are unreliable.", "The remaining notes are on the crystal's structure and ground state.", "r²SCAN binds trivalent Yb too weakly, by about 0.6 eV for each Yb atom beyond its usual error, and divalent YbCl₂ by 0.4, in our tests against measurement."], "caution": "Some of these results are doubtful; see the notes after them.", "values": {"unscreened_plasma_energy_of_free_electrons_eV": null, "polarisation_of_plasmon_and_onset": "none, as they are those of the mean ε", "lowest_plasmon_eV": null, "interband_onset_eV": null, "reflectance_percent": {"450 nm": 38, "550 nm": 34, "633 nm": 31, "650 nm": 30}, "permittivity_at_633_nm": {"ε1": 12, "ε2": 3.1}, "interband_ε2": {"0.5 eV": 11, "0.75 eV": 8.5, "1 eV": 5.0, "1.25 eV": 4.0, "1.5 eV": 2.6, "2 eV": 3.3, "3 eV": 10, "5 eV": 9.5}, "colour_CIELAB": {"L*": 65, "a*": -1, "b*": -5, "C*": 5}, "sunlight_absorbed_by_an_opaque_piece_percent": 69, "daylight_through_a_10_nm_film_percent": 50, "width_of_hyperbolic_range_eV": 0.0, "absorption_of_a_small_sphere_in_water_um2_per_um3": {"400 to 700 nm": 6.7, "700 to 1350 nm": 3.2}, "mean_interband_ε2_from_800_to_2500_nm": 6.0}, "structure": {"cell": {"a": 4.27, "b": 17.498, "c": 6.848}, "sites": [["Ba", "4a", 0, 0.1972, 0], ["Yb", "4a", 0, 0.0275, 0.3056], ["Cd", "4a", 0, 0.4033, 0.1368], ["P", "4a", 0, 0.1652, 0.5171], ["P", "4a", 0, 0.4482, 0.5151]], "relaxed_in": "r²SCAN+rVV10", "starting_structure": "a calculated one from the Open Quantum Materials Database"}, "ground_state": {"method": "r²SCAN+rVV10", "program": "dft", "energy_above_hull_meV_per_atom": 0, "magnetic_order": "none"}, "notes_on_the_results": {"notes": ["In this method it is a semimetal, whose few free carriers depend on how the Fermi level is smeared. Their plasma energy comes out about 0.7 eV (1.1 along a, 0.4 along b and 0.5 along c), which is too rough to count as a value, and the plasmon gets none either.", "Up to 8 eV, the mean ε₂ of the transitions between bands has local peaks of 11 at 0.5 eV and 13 at 4.4 eV. It is already over 1 at 0.3 eV, the lowest energy that is looked at, so no onset is given.", "At 633 nm, depending on the polarisation, it reflects 30% along a, 33% along b and 29% along c, a contrast of 4 points.", "Between 0.5 and 5 eV, a small sphere of it in water absorbs with its most prominent peak at 0.91 eV, where its cross-section for each volume is 4.1 μm² per μm³ and ε is 5.3 + 5.5i for the polarisation that absorbs most. By 5 eV that cross-section has risen further, to 53. The sphere's plasmon needs ε₁ near −3.5 and a small ε₂.", "From 4.64 eV to 4.82 eV, ε₁ is negative for one polarisation and positive for another. But to count as hyperbolic it has to be larger in size than ε₂ in both, and no such range is 0.05 eV wide. Within that stretch it comes nearest at 4.69 eV, where ε is 0.14 + 11i along a, −0.68 + 14i along b and 0.50 + 10i along c.", "The remaining notes are on the crystal's structure and ground state.", "r²SCAN puts ytterbium's filled 4f states too high, which often closes a gap. In that functional the crystal's electrons nearly fill whole bands, so the real one may well be a semiconductor.", "Spin–orbit coupling takes the ground state's density of states at the Fermi level from 0.20 to 2.28 per eV per atom. So large a change may come from a sharp peak, and is then unreliable."]}, "run_times": {"this_property": ["r²SCAN+rVV10 single point with independent-particle optics (10 atoms, 240 k-points, 120-point k-mesh for the optics, 156 bands, k·p interpolation between the k-points): 3.7 min on 4 vCPUs (Intel Xeon)."]}}